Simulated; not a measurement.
{"formula": "SrPd4Ga8", "space_group": "I4/mmm", "property": "optical response and colour of a metal", "method": {"name": "r²SCAN", "program": "dft", "known_error": "In our tests on 21 metals, its reflectance near 633 nm missed the measured one by 4 percentage points in the median, but by 19 to 28 in copper, TiN and AuAl₂, and in an earlier test by 38 in VN."}, "notes": ["The spectrum is that of independent particles, without local fields or spin–orbit coupling. The free electrons' damping isn't calculated, but taken as 0.1 eV. The transitions between bands are smeared by 0.1 eV, and their lifetimes, which would smooth peaks and dips, are left out.", "A reflectance is a flat surface's at normal incidence, and the colour is that of its mirror reflection in daylight. They and ε are means over polarisations. The film is free-standing and has that mean ε, and the sunlight is AM1.5G. The sphere is far smaller than the wavelength, and a value for a range is a mean over photon energy.", "The lowest plasmon is taken as the first energy at which ε₁ rises through zero with an ε₂ under 2, or under 5 if that zero is sharp. The strongest peak of energy loss can lie far higher. Over 8 eV ε₁ often grazes zero, so the plasmon can be many eV wide, and another zero could have counted. Its energy hasn't been tested against measurement."], "structure": {"cell": {"a": 8.871, "c": 5.52}, "sites": [["Sr", "2a", 0, 0, 0], ["Pd", "8f", 0.25, 0.25, 0.25], ["Ga", "8i", 0.353, 0, 0], ["Ga", "8j", 0.2755, 0.5, 0]], "relaxed_in": "r²SCAN", "starting_structure": "a calculated one from the Alexandria database"}, "values": {"unscreened_plasma_energy_of_free_electrons_eV": 4.58, "least_unscreened_plasma_energy_over_polarisations_eV": 3.69, "polarisation_of_plasmon_and_onset": "across c", "lowest_plasmon_eV": 14.14, "interband_onset_eV": null, "reflectance_percent": {"450 nm": 62, "550 nm": 63, "633 nm": 62, "650 nm": 61}, "permittivity_at_633_nm": {"ε1": -4.2, "ε2": 25}, "interband_ε2": {"0.5 eV": 74, "0.75 eV": 58, "1 eV": 42, "1.25 eV": 31, "1.5 eV": 29, "2 eV": 24, "3 eV": 11, "5 eV": 8.2}, "plasmonic_quality_−ε1/ε2_at_633_nm": 0.17, "colour_CIELAB": {"L*": 83, "a*": -2, "b*": 1, "C*": 2}, "sunlight_absorbed_by_an_opaque_piece_percent": 36, "daylight_through_a_10_nm_film_percent": 18, "width_of_hyperbolic_range_eV": 0.0, "absorption_of_a_small_sphere_in_water_um2_per_um3": {"400 to 700 nm": 15, "700 to 1350 nm": 4.1}, "mean_interband_ε2_from_800_to_2500_nm": 45}, "ground_state": {"method": "r²SCAN", "program": "dft", "energy_above_hull_meV_per_atom": 77, "magnetic_order": "none"}, "notes_on_the_results": {"notes": ["The free electrons' plasma energy is 4.58 eV (5.0 across c and 3.7 along c). The plasmon is given for light polarised across c, where the crystal conducts best. With the transitions between bands, the lowest plasmon lies at 14.14 eV, where that polarisation's ε₁ rises through zero and ε₂, with the free electrons' part, is 0.66.", "For light polarised across c, the ε₂ of the transitions between bands is already over 1 at 0.3 eV, the lowest energy that is looked at, so no onset is given. A clear window, in which it stays under 1 just above the plasmon, is looked for only where the plasmon lies under 5 eV.", "At 633 nm, by axis, ε is −8.8 + 23i across c and 5.0 + 28i along c. Depending on the polarisation, it reflects 64% across c and 57% along c, a contrast of 7 points.", "The absorption of a small sphere of it in water has no strong, clear peak between 0.5 and 5 eV, but rises to 65 μm² per μm³ by 5 eV. The sphere's plasmon needs ε₁ near −3.5 and a small ε₂.", "From 0.77 eV to 2.16 eV, ε₁ is negative for one polarisation and positive for another. But to count as hyperbolic it has to be larger in size than ε₂ in both, and no such range is 0.05 eV wide. Within that stretch it comes nearest at 1.44 eV, where ε is −11 + 29i across c and 9.8 + 28i along c."]}, "run_times": {"this_property": ["r²SCAN single point with independent-particle optics (13 atoms, 320 k-points, 80-point k-mesh for the optics, 185 bands, k·p interpolation between the k-points): 79 s on 4 vCPUs (AMD EPYC)."]}}